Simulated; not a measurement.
{"formula": "La2Ru2B2C", "space_group": "C2/m", "property": "plasma frequency and Fermi velocity", "method": {"name": "r²SCAN", "program": "The DFT code and BoltzTraP2 26.3.1", "known_error": "In our tests on 28 metals, its plasma frequencies missed the measured ones by 13% in the median and were mostly too high, most of all in the magnets Fe and FeSn, at 1.7 and 2.6 times the measured."}, "notes": ["BoltzTraP2 interpolated the bands from 466 irreducible k-points. The sums over the Fermi surface are at 300 K, without spin–orbit coupling. The plasma frequency is Drude's, unscreened. All electrons are taken to have one mean free path λ, which isn't calculated. Correlations that make electrons heavier are left out."], "values": {"plasma_frequency_eV": 2.81, "rms_fermi_velocity_1e5_m_per_s": 3.39, "resistivity_times_mean_free_path_1e-16_ohm_m2": 23.0, "lowest_plasma_frequency_eV": 1.71, "highest_plasma_frequency_eV": 3.55, "resistivity_times_mean_free_path_along_best_axis_1e-16_ohm_m2": 15.4, "resistivity_times_mean_free_path_along_worst_axis_1e-16_ohm_m2": 47.4}, "structure": {"cell": {"a": 11.025, "b": 3.804, "c": 6.933, "beta": 125.55}, "sites": [["La", "4i", 0.4367, 0, 0.6786], ["Ru", "4i", 0.1986, 0, 0.0888], ["B", "4i", 0.2058, 0, 0.7828], ["C", "2a", 0, 0, 0]], "relaxed_in": "r²SCAN", "starting_structure": "a calculated one from the Alexandria database"}, "ground_state": {"method": "r²SCAN", "program": "dft", "energy_above_hull_meV_per_atom": 52, "magnetic_order": "none"}, "notes_on_the_results": {"notes": ["The plasma frequency is 3.55 eV along b, 2.87 at 9° from a and 1.71 at 9° from the normal to the ab plane, with a root mean square of 2.81. On their own k-mesh, these sums have 0.45 states per eV and atom at the Fermi level.", "The resistivity times λ is 15.4 × 10⁻¹⁶ Ω m² along b, 22.7 at 11° from a and 47.4 at 11° from the normal to the ab plane, with a harmonic mean of 23.0."]}, "run_times": {"this_property": ["r²SCAN single point with band energies, 3 runs (7 atoms, 360 k-points): from 11 s (bands at 186 k-points) to 18 s (bands at 320 k-points) on 16 vCPUs (AMD EPYC), summing to 41 s.", "BoltzTraP2, band interpolation and Boltzmann transport, 2 runs (7 atoms, 4 bands): 4 s (186 irreducible k-points) and 4 s (466 irreducible k-points) on 4 vCPUs (AMD EPYC).", "Together these used 11 vCPU-minutes."]}}